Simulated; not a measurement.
{"formula": "Ca3La2Pd4", "space_group": "P2_1/c", "property": "Bader charges", "method": {"name": "r²SCAN, with Bader's analysis of the density", "program": "our DFT code", "known_error": "In our tests on over 100 crystals, our DFT code's and VASP's mean charges of an element differed by 0.01 e in the median, and by about 0.3 e at most, in perchlorates, where our DFT code's match a calculation with all the electrons."}, "notes": ["Sites are numbered by element in the order of the structure's list, and are given only where an element's atoms differ by 0.05 e or more.", "A Bader charge is not an oxidation state: in a salt it's usually smaller, and in an alloy it also counts how the atoms share the space.", "Our own script averages the atoms' charges, and gives any maximum of the density on a bond between two like atoms of a non-metal or metalloid to those atoms.", "Electrons between the atoms, as in an electride, count as an atom's unless the density has a maximum there."], "structure": {"cell": {"a": 7.942, "b": 7.912, "c": 7.603, "beta": 108.4}, "sites": [["Ca", "2a", 0, 0, 0], ["Ca", "4e", 0.2506, 0.1755, 0.7533], ["La", "4e", 0.3075, 0.6824, 0.9285], ["Pd", "4e", 0.0262, 0.6304, 0.127], ["Pd", "4e", 0.4245, 0.0257, 0.149]], "relaxed_in": "r²SCAN", "starting_structure": "a calculated one from the Alexandria database"}, "values": {"mean_charges_e": {"Ca": 1.29, "La": 1.37, "Pd": -1.65}, "charges_of_unlike_sites_e": {"Pd1": -1.62, "Pd2": -1.69}, "mean_basin_volumes_Å3": {"Ca": 14.6, "La": 25.1, "Pd": 33.1}}, "ground_state": {"method": "r²SCAN", "program": "our DFT code", "energy_above_hull_meV_per_atom": 9, "magnetic_order": "none"}, "run_times": {"this_property": ["Our DFT code, r²SCAN single point with Bader charges (18 atoms, 192 k-points): 32 s on 16 vCPUs (AMD EPYC)."]}}